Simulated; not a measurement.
{"formula": "VOF", "space_group": "Pmn2_1", "property": "band gap", "method": {"name": "HSE06, without phonons or spin–orbit coupling", "program": "dft", "known_error": "In our tests on seven magnetic oxides of Ti or V, HSE06's gap was 0.9 to 2.2 eV wider than the measured one."}, "notes": ["The least direct gap is taken within one spin.", "HSE06's band edges were sought on its k-mesh, at points where the ground state's bands lie at or near their edges, and where its own levels pointed to a narrower gap. So a place that symmetry doesn't fix is usually taken from those bands, and is only rough.", "HSE06 can hold up moments and open a false gap in a compound that is really a metal, as many with one d electron or a mixed valence are.", "Coordinates of k are in the reciprocal axes of the conventional cell.", "The remaining notes are on the crystal's structure and ground state.", "r²SCAN+U can choose the wrong magnetic order, or give one to a crystal that really has none."], "values": {"band_gap_eV": 2.07, "gap_type": "indirect", "valence_top_at": "Γ", "conduction_bottom_at": "near k = (0, 0.2, 0)", "least_direct_gap_eV": 2.11, "least_direct_gap_at": "near k = (0, 0.15, 0)", "sizes_of_the_largest_moments_within_atomic_spheres_μB": {"V": 1.52}}, "structure": {"cell": {"a": 9.236, "b": 4.639, "c": 4.62}, "sites": [["V", "2a", 0, 0.2274, 0], ["V", "4b", 0.1673, 0.7199, 0.4295], ["O", "2a", 0, 0.926, 0.2683], ["O", "4b", 0.1674, 0.4322, 0.1459], ["F", "2a", 0, 0.5164, 0.6496], ["F", "4b", 0.166, 0.0423, 0.7502]], "relaxed_in": "r²SCAN+U (U = 1 eV on V)", "starting_structure": "a calculated one from the Materials Project"}, "ground_state": {"method": "r²SCAN+U", "program": "dft", "energy_above_hull_meV_per_atom": 8, "band_gap_eV": 0.58, "magnetic_order": "ferromagnetic"}, "notes_on_the_results": {"notes": ["At their nearest, the two edges' k-points lie 0.27 Å⁻¹ apart.", "Both edges belong to the majority spin.", "The remaining notes are on the crystal's structure and ground state.", "The crystal lies 8 meV per atom above another structure of this formula, one from our own calculations in space group Pmn2_1 too but with its atoms arranged differently."]}, "run_times": {"this_property": ["HSE06 single point with band energies (18 atoms, 75 k-points, bands at 10 k-points, spin-polarised): 1.7 min on 16 vCPUs (AMD EPYC)."]}}